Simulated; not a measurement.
{"formula": "MnCoAl2", "space_group": "P4/mmm", "property": "electric field gradients and quadrupole couplings", "method": {"name": "r²SCAN", "program": "dft", "known_error": "In our tests on 74 crystals, none a known magnet or with a U, 83 quadrupole couplings lay typically 10% from the measured ones, but small ones can be far off, and in four salts with nearly degenerate d orbitals Fe's Mössbauer splittings were mostly 1.6 to 3 times too large."}, "notes": ["The gradients are for atoms at rest. Vzz is the tensor's principal value of largest size. A coupling is the size of eQVzz/h, for the isotope's tabulated quadrupole moment Q (Stone, IAEA, INDC(NDS)-0833, 2021).", "The gradients are those of the magnetic state, whose order, uneven filling of the orbitals or slight distortion can give a site a gradient or an asymmetry that the structure's symmetry forbids. Where it makes a site's atoms differ, the largest is given. An NQR line leaves out the hyperfine field of that order, which would split it.", "The remaining notes are on the crystal's structure and ground state.", "r²SCAN puts the magnetic metals Cr, Fe and Co too low in energy beside many of their compounds, so one that has been made can seem unstable, most of all where that element is among its competing phases.", "r²SCAN can give a metal moments that are too large, or that the real one lacks, and can choose the wrong order."], "caution": "Some of these results are doubtful; see the notes after them.", "structure": {"cell": {"a": 2.801, "c": 6.32}, "sites": [["Mn", "1a", 0, 0, 0], ["Co", "1b", 0, 0, 0.5], ["Al", "2h", 0.5, 0.5, 0.2737]], "relaxed_in": "r²SCAN", "starting_structure": "a calculated one from the Materials Project"}, "values": {"sites": {"Mn": {"Vzz_1e21_V_per_m2": 3.96, "asymmetry": 0.0, "isotope": "55Mn", "quadrupole_coupling_size_MHz": 31.6, "highest_NQR_line_MHz": 9.48}, "Co": {"Vzz_1e21_V_per_m2": 1.15, "asymmetry": 0.0, "isotope": "59Co", "quadrupole_coupling_size_MHz": 11.7, "highest_NQR_line_MHz": 2.5}, "Al": {"Vzz_1e21_V_per_m2": -0.23, "asymmetry": 0.0, "Vzz_axis": "along c", "isotope": "27Al", "quadrupole_coupling_size_MHz": 0.812, "highest_NQR_line_MHz": 0.244}}}, "ground_state": {"method": "r²SCAN", "program": "dft", "energy_above_hull_meV_per_atom": 20, "magnetic_order": "ferrimagnetic"}, "notes_on_the_results": {"notes": ["By Löwdin's projections, Al's p orbital along the axis of Vzz holds 0.85 electrons, and the two across it 0.80 each on average. These counts move charge from anions to cations, so they compare only between sites with like neighbours, and to about 0.03 electron. In our tests an imbalance of under 0.2 electron followed the gradient poorly.", "At Mn and Co, a coarser mesh of k-points may change the gradient by up to a quarter, or by 0.04 × 10²¹ V/m² where it is small.", "The remaining notes are on the crystal's structure and ground state.", "Learned potentials relaxed some other structures of this formula and put them higher, and DFT didn't calculate them, so one may still be lower."]}, "run_times": {"this_property": ["r²SCAN single point with electric field gradients, 2 runs (4 atoms, spin-polarised): 25 s (7,938 k-points) and 42 s (20,184 k-points) on 16 vCPUs (AMD EPYC).", "r²SCAN single point (4 atoms, 4,046 k-points, spin-polarised): 56 s on 4 vCPUs (AMD EPYC).", "Together these used 22 vCPU-minutes."]}}